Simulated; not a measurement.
{"molecule": "TiF4", "what": "The cross section and rate for the ionisation of titanium tetrafluoride by electrons, with its polarisability, in the gas", "formula": "F4Ti", "about": "Each species is calculated as one molecule in vacuum, in its lowest form found. Molecules are chosen to fill series, and some have never been made.", "series": ["The ions of MF4, in the gas", "The ions of TiF3X, in the gas", "The ions of TiX4, in the gas", "The ions of TiH₄₋ₙFₙ, in the gas", "The ions of TiMe₄₋ₙFₙ, in the gas", "The ions of TiFₙ, in the gas", "The ions of TiF₄₋ₙClₙ, in the gas", "The ions of TiF₄₋ₙ(NH2)ₙ, in the gas", "The ions of TiF₄₋ₙ(NMe2)ₙ, in the gas", "The ions of TiF₄₋ₙ(OH)ₙ, in the gas"], "method": {"structure": "The lowest form found of the neutral, a singlet, from starts that the learned potential OrbMol-v2 proposed. It was relaxed in ωB97X-D3(BJ), in PySCF.", "cross_section": "The binary-encounter-Bethe (BEB) model of Kim and Rudd (Phys. Rev. A 50, 3954), a formula with no fitted constant, on the binding and kinetic energies of Hartree–Fock orbitals from PySCF 2.15.1. Those are in def2-TZVP. The level with the largest share (100%) of the orbital that ωB97X-D3(BJ)'s ion lacks is moved to ωB97M-V's vertical ionisation energy, as is any that lies above that, and the others keep Hartree–Fock's energies, which are often too deep. The rates depend strongly on those levels, so they're rougher than the peak. It's the total over all the ions that a collision gives, but leaves out excitation followed by autoionisation. Orbitals of like energies are listed together. Atoms beyond Ne have that basis uncontracted, and SBKJC core potentials, after Huo and Kim (Chem. Phys. Lett. 319, 576). Ionisation from those cores is left out.", "on_G₀W₀'s_levels": "The same sum, on ωB97X-D3(BJ)'s orbitals in that basis, with their binding energies from PySCF's G₀W₀ (density-fitted, by analytic continuation), and with no level moved. Each estimates a band of the photoelectron spectrum, without spin–orbit coupling, though beyond about 20 eV a real band often breaks up into satellites. Levels that DFT puts deeper than 40 eV only keep DFT's energies, and are marked so. A level's make-up is Löwdin's, in the free atoms' orbitals.", "dipole_and_polarisability": "ωB97M-V without its VV10 term, in PySCF, with all electrons in x2c-TZVPPall and diffuse functions. The polarisability is the electronic part alone, from the dipole in small static fields."}, "checks_against_measurements": ["On 1 measured peak cross section of a transition metal's compound, BEB on Hartree–Fock's levels is off by 0.30 Å² (2.0%), but that is too few to judge. BEB on G₀W₀'s levels is off by 9.7%.", "The rates, and the cross sections away from the peak, aren't checked.", "On 23 measured first photoelectron bands of transition metals' compounds (mostly closed shells), G₀W₀ is off by a mean of 0.25 eV (2.6%) and at most 0.7 eV, which passes the limit of 5% that was set beforehand. Their deeper levels aren't checked.", "On 16 measured polarisabilities (of hydrides, halides, three metallocenes and OsO4), ωB97M-V is off by a mean of 0.31 Å³ (3.6%), which passes the limit of 6% that was set beforehand, as do its trends. It had no case like this one, so this counts as unchecked."], "vertical_ionisation_energy_eV": {"ωB97M-V": 15.35, "PBE0-D3(BJ)": 14.92, "r²SCAN-D4": 14.33, "B2GP-PLYP-D3(BJ)": 15.38, "CCSD(T)": 15.54}, "Hartree–Fock_orbitals_[binding_eV,kinetic_eV,electrons]": [[18.0, 85.6, 6, "moved to the ionisation energy"], [18.6, 82.7, 6], [19.3, 79.7, 6], [19.7, 85.0, 6], [43.0, 108.0, 8], [56.3, 66.3, 6], [86.4, 37.7, 2], [716.3, 1013.4, 8]], "BEB_cross_section_Å²": {"20 eV": 0.475, "30 eV": 2.47, "50 eV": 4.72, "70 eV": 5.8, "100 eV": 6.42, "200 eV": 6.15, "500 eV": 4.2, "1000 eV": 2.71}, "its_peak": {"eV": 126, "Å²": 6.53}, "BEB_rate_coefficient_for_Maxwellian_electrons_m³_per_s": {"kT = 2 eV": {"value": 8.7e-18, "with_the_methods'_highest_and_lowest_ionisation_energies": [7.9e-18, 1.4e-17]}, "kT = 3 eV": {"value": 1.8e-16, "with_the_methods'_highest_and_lowest_ionisation_energies": [1.7e-16, 2.4e-16]}, "kT = 5 eV": {"value": 2.5e-15, "with_the_methods'_highest_and_lowest_ionisation_energies": [2.4e-15, 2.9e-15]}, "kT = 10 eV": {"value": 2.3e-14, "with_the_methods'_highest_and_lowest_ionisation_energies": [2.3e-14, 2.5e-14]}}, "on_G₀W₀'s_levels": {"G₀W₀_levels_[binding_eV,kinetic_eV,electrons,make-up]": [[15.6, 88.0, 6, "100% F 2p"], [16.1, 84.6, 6, "98% F 2p"], [16.8, 81.0, 6, "86% F 2p"], [17.1, 87.2, 6, "81% F 2p"], [36.9, 109.8, 8, "90% F 2s"], [48.1, 65.0, 6, "94% Ti 3p", "DFT's"], [73.1, 37.0, 2, "98% Ti 3s", "DFT's"], [674.5, 1012.9, 8, "100% F 1s", "DFT's"]], "BEB_cross_section_Å²": {"20 eV": 0.977, "30 eV": 3.28, "50 eV": 5.79, "70 eV": 6.97, "100 eV": 7.6, "200 eV": 7.14, "500 eV": 4.81, "1000 eV": 3.08}, "its_peak": {"eV": 119, "Å²": 7.68}, "BEB_rate_coefficient_for_Maxwellian_electrons_m³_per_s": {"kT = 2 eV": 1.5e-17, "kT = 3 eV": 2.9e-16, "kT = 5 eV": 3.7e-15, "kT = 10 eV": 3.1e-14}, "agreement": "Its first level, at 15.58 eV, is 2% above ωB97M-V's vertical ionisation energy. Its peak is 18% above that on Hartree–Fock's levels, and its rate at kT = 3 eV is 63% above theirs."}, "in_ωB97M-V": {"dipole_moment_D": 0.0, "mean_polarisability_Å³": 4.89}, "atoms_in_ωB97X-D3(BJ)_Å": "Ti 0.000 0.000 0.000; F 1.262 -0.965 -0.719; F 0.550 1.647 0.157; F -0.393 -0.632 1.577; F -1.418 -0.047 -1.015", "run_times": ["ωB97X-D3(BJ) relaxations of a neutral species, with its vibrations, and its single points in four functionals and with spin–orbit coupling, and its ions at that structure, its Hartree–Fock orbitals and its dipole in small fields, in PySCF (5 atoms): 667 s on 4 vCPUs (AMD EPYC).", "ωB97X-D3(BJ) single points of a neutral and its cation, with the neutral's Hartree–Fock orbitals and G0W0 levels, in PySCF (5 atoms): 87 s on 4 vCPUs (Intel Xeon)."]}